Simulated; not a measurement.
{"material": "amorphous SiO₂/largely crystalline HfO₂ with an oxide layer of 50% B and 50% Mo", "family": "dipole layers between amorphous silica and largely crystalline hafnia", "design": {"dopant": "Mo", "codopant": "B", "share": 50}, "added_cations_1e14_per_cm2": {"B": 3.63, "Mo": 3.63}, "method": "Learned potentials made this structure. NEP89 quenched the two films, and PET-MAD relaxed them, and then, with every mass set to 25 u, melted the middle of the stack at 5000 K, held it at 3200 K for 4.5 ps, cooled it to 1400 K in 9 ps and then to 100 K, and relaxed it. r²SCAN at 500 eV (PAW, Γ point, dipole correction) then relaxed it for up to 12 steps, towards 0.12 eV/Å. Atoms tagged 0 stayed where the potentials put them, and those tagged 2 moved as one body. The undoped stacks' and crystalline oxides' values were calculated beforehand in the DFT code, with the same PAW files. A threshold shift is the vacuum step of a blank, which is the same stack with a layer of HfO₂, less this stack's.", "check_against_measurements": "This method missed its check: for six elements, differences between mean shifts were 0.32 V off, where 0.25 was allowed and predicting no change gives 0.44. That supports a large change's direction, and not its size. The other quantities are unchecked. No measured shift was compared for B. No measured shift was compared for Mo.", "limits": "There is no silicon channel, gate metal or fixed charge, and the layer was put at the interface by hand. The potentials have no explicit long-range electrostatics. PET-MAD's energies favour large dipoles more than r²SCAN's do, so it probably exaggerates differences between layers. The slab's free faces can set its gap. The melt's height is fixed by an assumed volume for each oxide, which the added thickness mostly repeats.", "note": "This is one small glass. Its step scatters from glass to glass by 0.6 to 1.2 V, depending on the layer, so only the mean of many is a prediction. A state's shares are as the DFT code divides it among the atoms, and another division would give other shares.", "zero_of_the_shifts": "The blank only adds HfO₂ to HfO₂, which should shift nothing, yet its vacuum step lies 0.26 ± 0.05 V from that of the stack with no layer, for an unknown cause. So the zero of these shifts is unsure by about that much, and those from the blank were mostly more negative than the measured ones. This layer's mean shift is negative from the blank and positive from the stack with no layer, so the calculation doesn't show which way it moves a threshold.", "threshold_shift_of_all_cells_V": {"mean": -0.224, "standard_error": 0.072, "cells": 122, "mean_from_the_stack_with_no_layer": 0.048}, "left_out_of_the_mean_because": "the gap was under 0.2 eV", "r2SCAN": {"vacuum_step_hafnia_less_silica_eV": -3.203, "slab_gap_eV": 0.026, "highest_filled_state_shares": {"Si": 0.05, "O": 0.95, "Hf": 0.0, "B": 0.0, "Mo": 0.0}, "lowest_empty_state_shares": {"Si": 0.0, "O": 0.33, "Hf": 0.06, "B": 0.0, "Mo": 0.61}, "threshold_shift_V": 2.582, "largest_force_left_eV_per_angstrom": 0.098, "dopants": {"B": {"effective_coordination_number": 2.94, "oxygen_bond_angstrom": 1.36, "share_of_its_oxygens_on_Si": 0.58, "share_of_its_oxygens_on_Hf": 0.5}, "Mo": {"effective_coordination_number": 4.07, "oxygen_bond_angstrom": 1.804, "share_of_its_oxygens_on_Si": 0.12, "share_of_its_oxygens_on_Hf": 0.56}}, "Si_O_Si_bridges": 41, "oxygens_on_one_Si": 14, "O_O_bonds": 0}, "structure_from_the_learned_potentials": {"cell_angstrom": [10.5, 10.5, 30.0], "elements": "Si O O Si Si O O O O Si O O O Si O Si O Si O O O O Si O Si Si Si Si O O Si O O O Si Si Si Si O O O O Si O O O Si O O O O O O O O Si O O O O O O O O O Si O Si O Si O Si O O O Hf O O Hf O Hf Hf Hf O O Hf Hf O Hf O O O Hf O Hf O O O O O Hf Hf O O Hf O Hf O O O O O O Hf Hf O O Hf O O O O O Hf O Hf O O O Hf O Hf O O O Hf Hf O O Hf O O O O O O B Mo B O Mo O Mo O Mo O B O O O O O O O O O O O B O", "tags": "01111010111010101101110001110011001101001000010100111111110111100010000121221121212121122221121111212221221111211112212212112222221221121211212111111111111111111111111111", "positions_angstrom": [[6.169, 8.598, 8.657], [0.634, 10.112, 11.672], [9.46, 3.001, 10.14], [9.644, 9.914, 11.075], [0.198, 6.646, 13.22], [3.147, 6.063, 6.898], [2.802, 5.129, 10.958], [7.966, 6.501, 6.155], [5.566, 8.163, 10.076], [8.3, 8.579, 13.107], [9.666, 5.426, 13.342], [3.481, 0.656, 8.318], [5.367, 1.538, 12.602], [1.668, 5.991, 7.588], [7.273, 7.734, 12.188], [1.436, 3.488, 6.289], [2.078, 9.05, 13.273], [3.745, 1.366, 12.705], [7.749, 8.847, 8.849], [5.694, 8.54, 17.242], [5.252, 1.052, 10.323], [2.897, 7.944, 10.982], [9.06, 3.06, 6.635], [9.16, 4.525, 7.279], [2.323, 1.757, 8.506], [8.363, 3.101, 11.355], [5.995, 4.73, 11.857], [2.094, 6.566, 10.673], [2.502, 4.258, 5.276], [5.231, 5.897, 5.498], [9.278, 8.348, 8.807], [7.509, 4.503, 11.335], [0.892, 1.212, 9.027], [1.892, 6.64, 9.068], [5.77, 7.724, 11.598], [9.326, 4.03, 14.054], [6.396, 6.218, 6.642], [3.253, 9.038, 12.11], [6.425, 4.864, 7.579], [9.197, 1.808, 7.668], [3.326, 10.469, 16.581], [5.918, 7.503, 7.498], [6.14, 3.351, 7.002], [2.119, 2.193, 6.953], [5.834, 2.175, 8.072], [2.933, 2.908, 9.505], [3.899, 4.96, 5.926], [4.79, 8.659, 12.503], [10.445, 3.09, 5.694], [4.702, 3.563, 6.253], [0.579, 0.277, 13.918], [2.986, 2.706, 12.156], [0.911, 6.556, 11.79], [9.035, 2.993, 12.848], [5.355, 6.179, 11.674], [3.388, 3.638, 10.872], [5.014, 3.771, 10.991], [7.258, 1.941, 11.215], [7.493, 2.953, 6.12], [1.684, 4.696, 16.388], [9.71, 8.457, 10.392], [10.2, 9.176, 7.82], [6.522, 4.177, 16.995], [9.209, 6.753, 8.486], [0.376, 6.528, 6.668], [5.028, 0.92, 8.736], [9.196, 0.513, 10.007], [9.854, 1.72, 9.151], [5.696, 10.062, 8.236], [9.309, 6.097, 7.038], [1.32, 4.409, 7.649], [1.067, 6.235, 16.101], [7.365, 9.996, 22.906], [4.599, 7.71, 14.863], [2.112, 2.261, 24.672], [5.616, 3.632, 23.196], [3.697, 8.504, 19.208], [8.924, 1.874, 17.541], [3.867, 6.216, 24.299], [2.162, 3.701, 21.137], [2.115, 3.631, 23.199], [1.682, 0.574, 15.485], [9.114, 8.883, 23.199], [5.58, 9.001, 21.033], [5.618, 5.071, 24.723], [7.154, 0.466, 20.657], [0.585, 4.795, 20.538], [7.364, 7.471, 22.715], [0.367, 6.218, 24.299], [0.362, 7.47, 22.715], [9.115, 7.512, 24.672], [7.625, 8.624, 14.587], [1.761, 7.641, 19.171], [5.617, 10.321, 24.722], [3.474, 5.134, 17.849], [2.219, 5.724, 19.442], [9.18, 1.286, 20.479], [9.379, 9.295, 21.08], [2.112, 7.511, 24.674], [0.044, 8.647, 18.504], [2.114, 8.882, 23.2], [7.367, 6.217, 24.298], [3.86, 7.47, 22.716], [5.786, 10.14, 15.174], [0.365, 0.968, 24.297], [0.365, 9.995, 22.909], [0.492, 0.34, 20.872], [4.299, 4.99, 15.858], [10.466, 6.664, 20.016], [8.4, 4.478, 18.695], [0.361, 2.219, 22.713], [2.487, 1.037, 20.621], [1.844, 9.062, 20.934], [8.184, 5.569, 16.929], [7.257, 4.619, 20.489], [9.115, 10.321, 24.722], [3.859, 2.219, 22.713], [3.783, 9.909, 20.64], [0.367, 4.747, 22.91], [2.116, 10.32, 24.723], [0.434, 10.074, 16.659], [5.612, 2.262, 24.668], [5.153, 0.99, 20.46], [3.843, 2.675, 20.475], [2.118, 5.069, 24.724], [3.866, 0.968, 24.297], [9.112, 2.262, 24.668], [3.866, 4.746, 22.909], [5.613, 7.512, 24.671], [9.116, 3.633, 23.197], [7.413, 9.488, 19.375], [7.366, 0.969, 24.295], [3.864, 9.995, 22.909], [7.25, 6.61, 20.256], [6.684, 6.341, 15.681], [5.615, 8.883, 23.198], [5.854, 7.816, 19.127], [7.361, 2.222, 22.712], [4.991, 6.107, 18.606], [8.891, 7.936, 19.626], [9.116, 5.071, 24.722], [9.141, 4.116, 21.112], [7.366, 4.748, 22.907], [2.046, 7.005, 17.183], [5.487, 3.84, 21.072], [8.138, 4.248, 15.151], [5.979, 1.538, 11.363], [5.832, 4.247, 15.36], [1.051, 9.97, 12.951], [3.706, 3.396, 18.658], [9.062, 2.617, 19.028], [7.856, 7.254, 17.976], [6.076, 8.089, 15.547], [0.246, 3.393, 19.146], [4.829, 0.812, 16.025], [5.585, 1.078, 17.513], [1.136, 3.526, 15.823], [1.654, 2.371, 16.239], [5.935, 4.475, 13.494], [3.274, 0.125, 11.768], [0.48, 0.397, 18.895], [0.141, 3.579, 14.908], [10.028, 6.145, 16.542], [3.378, 1.09, 14.276], [5.328, 2.534, 15.274], [8.565, 9.961, 12.316], [7.285, 2.491, 19.752], [1.204, 6.597, 14.535], [0.285, 9.937, 17.962], [9.783, 7.968, 13.333]]}, "structure_after_r2SCAN": {"cell_angstrom": [10.5, 10.5, 30.0], "elements": "Si O O Si Si O O O O Si O O O Si O Si O Si O O O O Si O Si Si Si Si O O Si O O O Si Si Si Si O O O O Si O O O Si O O O O O O O O Si O O O O O O O O O Si O Si O Si O Si O O O Hf O O Hf O Hf Hf Hf O O Hf Hf O Hf O O O Hf O Hf O O O O O Hf Hf O O Hf O Hf O O O O O O Hf Hf O O Hf O O O O O Hf O Hf O O O Hf O Hf O O O Hf Hf O O Hf O O O O O O B Mo B O Mo O Mo O Mo O B O O O O O O O O O O O B O", "tags": "01111010111010101101110001110011001101001000010100111111110111100010000121221121212121122221121111212221221111211112212212112222221221121211212111111111111111111111111111", "positions_angstrom": [[6.169, 8.598, 8.657], [0.669, 10.036, 11.688], [9.459, 3.038, 10.059], [9.666, 9.896, 11.094], [0.169, 6.51, 13.18], [3.147, 6.063, 6.898], [2.812, 5.107, 10.974], [7.966, 6.501, 6.155], [5.544, 8.153, 10.073], [8.34, 8.52, 13.095], [9.611, 5.316, 13.361], [3.481, 0.656, 8.318], [5.42, 1.485, 12.581], [1.668, 5.991, 7.588], [7.278, 7.741, 12.163], [1.436, 3.488, 6.289], [2.113, 9.112, 13.381], [3.796, 1.324, 12.69], [7.749, 8.847, 8.849], [5.773, 8.22, 17.142], [5.209, 1.04, 10.323], [2.821, 7.89, 11.086], [9.06, 3.06, 6.635], [9.16, 4.525, 7.279], [2.323, 1.757, 8.506], [8.356, 3.093, 11.252], [6.016, 4.706, 11.8], [2.062, 6.516, 10.671], [2.502, 4.258, 5.276], [5.231, 5.897, 5.498], [9.279, 8.345, 8.816], [7.53, 4.508, 11.272], [0.892, 1.212, 9.027], [1.892, 6.64, 9.068], [5.771, 7.711, 11.588], [9.364, 3.844, 13.952], [6.396, 6.218, 6.642], [3.247, 9.013, 12.152], [6.425, 4.864, 7.579], [9.197, 1.808, 7.668], [3.499, 10.528, 16.698], [5.918, 7.503, 7.498], [6.14, 3.351, 7.002], [2.119, 2.193, 6.953], [5.834, 2.175, 8.072], [2.922, 2.904, 9.512], [3.899, 4.96, 5.926], [4.788, 8.627, 12.51], [10.445, 3.09, 5.694], [4.702, 3.563, 6.253], [0.548, 0.302, 13.922], [3.048, 2.679, 12.167], [0.827, 6.429, 11.726], [9.062, 2.882, 12.708], [5.38, 6.161, 11.703], [3.4, 3.619, 10.869], [5.028, 3.762, 10.937], [7.241, 1.95, 11.104], [7.493, 2.953, 6.12], [1.788, 4.366, 16.208], [9.676, 8.442, 10.415], [10.235, 9.172, 7.877], [6.581, 4.002, 16.938], [9.209, 6.753, 8.486], [0.376, 6.528, 6.668], [5.028, 0.92, 8.736], [9.228, 0.535, 10.066], [9.854, 1.72, 9.151], [5.696, 10.062, 8.236], [9.309, 6.097, 7.038], [1.32, 4.409, 7.649], [1.174, 5.918, 15.975], [7.53, 9.536, 22.744], [4.68, 7.375, 14.73], [2.276, 1.801, 24.51], [5.78, 3.172, 23.034], [3.784, 8.111, 19.023], [9.189, 1.471, 17.3], [4.032, 5.756, 24.137], [2.338, 3.277, 20.98], [2.28, 3.171, 23.037], [1.835, 0.313, 15.397], [9.279, 8.422, 23.037], [5.645, 8.456, 20.879], [5.782, 4.61, 24.56], [7.357, 0.18, 20.448], [0.733, 4.352, 20.378], [7.528, 7.01, 22.553], [0.532, 5.757, 24.137], [0.527, 7.009, 22.552], [9.28, 7.052, 24.51], [7.677, 8.503, 14.587], [1.858, 7.223, 19.053], [5.781, 9.86, 24.56], [3.572, 4.738, 17.716], [2.342, 5.318, 19.321], [9.408, 0.856, 20.229], [9.576, 8.848, 20.927], [2.277, 7.05, 24.512], [0.106, 8.106, 18.28], [2.279, 8.421, 23.038], [7.531, 5.757, 24.136], [4.024, 7.009, 22.554], [5.67, 9.83, 15.035], [0.53, 0.508, 24.135], [0.53, 9.535, 22.746], [0.661, -0.111, 20.692], [4.38, 4.737, 15.747], [10.574, 6.222, 19.91], [8.562, 4.104, 18.526], [0.526, 1.759, 22.55], [2.64, 0.602, 20.502], [2.019, 8.595, 20.828], [8.288, 5.261, 16.817], [7.421, 4.179, 20.314], [9.28, 9.86, 24.56], [4.023, 1.759, 22.551], [3.934, 9.463, 20.468], [0.531, 4.286, 22.747], [2.28, 9.859, 24.561], [0.789, 9.484, 16.471], [5.777, 1.802, 24.506], [5.313, 0.544, 20.292], [3.994, 2.236, 20.298], [2.282, 4.609, 24.562], [4.03, 0.508, 24.135], [9.277, 1.802, 24.506], [4.03, 4.285, 22.747], [5.777, 7.052, 24.508], [9.28, 3.173, 23.034], [7.552, 9.094, 19.313], [7.53, 0.508, 24.133], [4.029, 9.535, 22.747], [7.381, 6.16, 20.124], [6.815, 6.095, 15.53], [5.779, 8.423, 23.036], [5.968, 7.393, 18.999], [7.525, 1.761, 22.55], [5.054, 5.716, 18.514], [9.01, 7.511, 19.503], [9.281, 4.61, 24.56], [9.286, 3.664, 20.958], [7.531, 4.288, 22.744], [2.181, 6.624, 17.073], [5.646, 3.379, 20.911], [8.183, 3.945, 15.074], [5.985, 1.518, 11.322], [5.942, 4.049, 15.262], [1.04, 9.982, 12.98], [3.853, 2.98, 18.489], [9.233, 2.233, 18.78], [7.891, 6.907, 17.872], [6.129, 7.822, 15.436], [0.435, 2.994, 18.978], [5.032, 0.624, 16.001], [6.034, 0.73, 17.362], [1.137, 3.228, 15.695], [1.493, 2.045, 16.197], [5.981, 4.34, 13.416], [3.284, 0.087, 11.767], [0.812, -0.252, 18.738], [0.201, 3.374, 14.735], [10.147, 5.797, 16.462], [3.459, 1.016, 14.262], [5.511, 2.314, 15.205], [8.624, 9.93, 12.371], [7.448, 2.066, 19.555], [1.245, 6.404, 14.439], [0.523, 9.357, 17.757], [9.801, 7.858, 13.326]]}, "run_times": ["melt and quench of 2 cells with the learned potential PET-MAD, 64 runs (170 atoms): 2,168 to 5,358 s each on 4 vCPUs (AMD EPYC, Intel Xeon).", "r²SCAN relaxation, 128 runs (170 atoms): 112 to 1,341 s each on 16 vCPUs (AMD EPYC, Intel Xeon).", "HSE06 single point, 4 runs (170 atoms): 652 to 922 s each on 16 vCPUs (AMD EPYC, Intel Xeon)."]}